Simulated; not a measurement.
{"formula": "MnTiO3", "space_group": "R-3", "property": "the electronic and static permittivities, Born charges and optical vibrations at Γ", "method": {"name": "the dielectric response, starting from the crystal as relaxed in r²SCAN+D3", "program": "our DFT code", "run_in": "r²SCAN+D3, with HSE06's ε∞", "as_run": ["Our DFT code calculated the vibrations at Γ and the Born charges in r²SCAN+D3, from the forces and the Berry phases with atoms moved, for the relaxed crystal, in its magnetic order. Perturbation theory here doesn't take that functional with spin, so the electronic permittivity is HSE06's, on the same structure. In our tests HSE06's electronic permittivity was 5% below the measured one in MnO, and 7 to 25% below PBEsol+U's in four oxides."], "by_quantity": ["birefringence: HSE06, on the structure from r²SCAN+D3, of the electrons alone, at long wavelengths; in size", "electronic permittivity: HSE06, on the structure from r²SCAN+D3", "refractive index: HSE06, on the structure from r²SCAN+D3, of the electrons alone, at long wavelengths"], "in_general": "Perturbation theory gives the electronic permittivity and, except in most magnets, the Born charges. Where it can't take the ground state's functional, another stands in. Harmonic vibrations give the ions' part. Against measurements, r²SCAN's electronic permittivity was typically 5% off (HSE06's 2%), at worst 31% high or 66% low, and the top frequency 3%. Across 120 crystals, r²SCAN's static permittivity was typically 4% off below 20, and 21% above. Our DFT code gives the electrons' response and force constants. A repeat uses VASP. Our own scripts take slopes where runs give only forces or Berry phases, impose symmetry and sum rules, find the modes, and apply Gonze and Lee's formulas."}, "notes": ["Our DFT code calculated the vibrations at Γ and the Born charges in r²SCAN+D3, from the forces and the Berry phases with atoms moved, for the relaxed crystal, in its magnetic order. Perturbation theory here doesn't take that functional with spin, so the electronic permittivity is HSE06's, on the same structure. In our tests HSE06's electronic permittivity was 5% below the measured one in MnO, and 7 to 25% below PBEsol+U's in four oxides."], "caution": "Some of these results are doubtful; see the notes after them.", "values": {"electronic_permittivity": "5.03 (in HSE06, on the structure from r²SCAN+D3)", "static_permittivity": 23.2, "refractive_index": "2.243 (in HSE06, on the structure from r²SCAN+D3)", "birefringence": "0.186 (in HSE06, on the structure from r²SCAN+D3)", "lowest_optical_vibration_at_Γ_in_cm⁻¹": "150 (in r²SCAN+D3)", "highest_vibration_at_Γ_without_the_longitudinal_shift_in_cm⁻¹": "667 (in r²SCAN+D3)", "highest_vibration_at_Γ_with_the_longitudinal_shift_in_cm⁻¹": 771}, "structure": {"cell": {"a": 5.136, "c": 14.277}, "sites": [["Mn", "6c", 0, 0, 0.1378], ["Ti", "6c", 0, 0, 0.3526], ["O", "18f", 0.014, 0.3755, 0.9228]], "relaxed_in": "r²SCAN+D3", "starting_structure": "a measured one from the Crystallography Open Database"}, "notes_on_the_results": {"notes": ["Electronic permittivity ε∞, with the ions held: 5.31 in the plane of a and b and 4.49 along c, with a mean of 5.03. Well below the gap and above the vibrations, the mean gives a refractive index of 2.243, and the birefringence is 0.186, with the lower index for a field along c.", "Born charges in e, as means over directions: Mn +2.63, Ti +5.07 (principal values +3.57, +5.83 and +5.83), O −2.57 (principal values −3.81, −2.50 and −1.40).", "Static permittivity, with the ions free and the cell held: 25.3 in the plane of a and b and 18.9 along c, with a mean of 23.2. Of the 18.2 that the ions add to the mean, 6.62 comes from the vibration at 284 cm⁻¹ (kinetic energy 69% O and 24% Ti), 3.75 from that at 189 cm⁻¹ (54% Mn and 43% O) and 2.55 from that at 399 cm⁻¹ (90% O). The polar vibrations' mean frequency, weighted by what each adds and taken over inverse squares, is 259 cm⁻¹.", "Optical vibrations at Γ, without the longitudinal shift, run from 150 to 667 cm⁻¹, and number 27. The lowest one's kinetic energy is 91% Mn, and the highest one's 95% O. With the field that a long polar wave brings, the highest frequency in any direction is 771 cm⁻¹, and that vibration's kinetic energy is 68% O and 30% Ti.", "For comparison, the crystal was relaxed again and calculated wholly in PBEsol, with a U of 3.9 eV on Mn, without dispersion forces. Its volume there is 0.3% smaller. That gives a mean electronic permittivity of 5.94 and a static one of 23.2, with the lowest vibration at 160 cm⁻¹."], "on_the_method": {"caveats": ["D3's coefficients change steeply with this crystal's size, which may have given it a false cell, energy, modulus or magnetic order."]}}, "run_times": {"this_calculation": ["Our DFT code, r²SCAN+D3 finite-difference Γ-point phonons with their ground state (10 atoms, 162 k-points, spin-polarised): 5.6 min on 16 vCPUs (Intel Xeon).", "Our DFT code, r²SCAN+D3 single point with Berry-phase polarisation (10 atoms, 6×6×6 k-mesh, spin-polarised): 42 s on 4 vCPUs (Intel Xeon).", "Our DFT code, r²SCAN+D3 single point with Berry-phase polarisation, 10 runs (10 atoms, 6×6×6 k-mesh, spin-polarised): 28 to 59 s each on 16 vCPUs, summing to 7.1 min.", "Our DFT code, HSE06 single point (10 atoms, 50 k-points, spin-polarised): 70 s on 16 vCPUs (Intel Xeon).", "Our DFT code, HSE06 DFPT permittivity and Born charges with their ground state (10 atoms, 50 k-points, spin-polarised): 8.4 min on 16 vCPUs (AMD EPYC).", "Our DFT code, PBEsol+U single point, 2 runs (10 atoms, spin-polarised): 5 s (98 k-points) and 22 s (432 k-points) on 4 vCPUs (AMD EPYC).", "Our DFT code, PBEsol+U relaxation (10 atoms, 98 k-points, spin-polarised, 8 steps): 28 s on 4 vCPUs (AMD EPYC).", "Our DFT code, PBEsol+U single point with band energies (10 atoms, 432 k-points, bands at 92 k-points, spin-polarised): 18 s on 16 vCPUs (AMD EPYC).", "Our DFT code, PBEsol+U single point with band energies, 2 runs (10 atoms, 432 k-points, spin-polarised): 28 s (bands at 52 k-points) and 71 s (bands at 37 k-points) on 4 vCPUs.", "Our DFT code, PBEsol+U DFPT Γ-point phonons, permittivity and Born charges with their ground state (10 atoms, 162 k-points, spin-polarised): 2.8 min on 16 vCPUs (AMD EPYC).", "Together these used 7.0 vCPU-hours."]}}